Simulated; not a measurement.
{"formula": "Ca2Ag2Al3", "space_group": "C2/m", "property": "Bader charges", "method": {"name": "r²SCAN, with Bader's analysis of the density", "program": "our DFT code", "known_error": "In our tests on over 100 crystals, our DFT code's and VASP's mean charges of an element differed by 0.01 e in the median, and by about 0.3 e at most, in perchlorates, where our DFT code's match a calculation with all the electrons."}, "notes": ["Sites are numbered by element in the order of the structure's list, and are given only where an element's atoms differ by 0.05 e or more.", "A Bader charge is not an oxidation state: in a salt it's usually smaller, and in an alloy it also counts how the atoms share the space.", "Our own script averages the atoms' charges, and gives any maximum of the density on a bond between two like atoms of a non-metal or metalloid to those atoms.", "Electrons between the atoms, as in an electride, count as an atom's unless the density has a maximum there."], "structure": {"cell": {"a": 10.608, "b": 4.468, "c": 7.054, "beta": 116.69}, "sites": [["Ca", "4i", 0.3487, 0, 0.2257], ["Ag", "4i", 0.368, 0, 0.7743], ["Al", "2a", 0, 0, 0], ["Al", "4i", 0.112, 0, 0.4321]], "relaxed_in": "r²SCAN", "starting_structure": "a calculated one from the Alexandria database"}, "values": {"mean_charges_e": {"Ca": 1.34, "Ag": -1.61, "Al": 0.18}, "charges_of_unlike_sites_e": {"Al1": 0.12, "Al2": 0.21}, "mean_basin_volumes_Å3": {"Ca": 14.7, "Ag": 29.5, "Al": 20.3}}, "ground_state": {"method": "r²SCAN", "program": "our DFT code", "energy_above_hull_meV_per_atom": 50, "magnetic_order": "none"}, "run_times": {"this_property": ["Our DFT code, r²SCAN single point with Bader charges (7 atoms, 672 k-points): 8 s on 16 vCPUs (AMD EPYC)."]}}